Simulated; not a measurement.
{"formula": "KSnO(PO4)", "space_group": "Pna2_1", "property": "effective masses", "method": {"name": "r²SCAN without spin–orbit coupling or phonons, as the bare bands' conductivity masses, averaged over each edge's carriers at 300 K", "program": "The DFT code and BoltzTraP2 26.3.1", "known_error": "We have no test on bands as narrow as its holes', whose masses depend strongly on the functional, and whose real carriers often hop as small polarons, while in our tests the electrons' masses of 12 semiconductors were 8% off HSE06's."}, "notes": ["A carrier's mass is the harmonic mean over directions.", "The distance to the next band is the least at one k-point, among the states within 0.1 eV of the edge.", "The remaining notes are on the crystal's structure and ground state.", "The gap in r²SCAN is typically 20 to 30% too narrow, by our tests."], "structure": {"cell": {"a": 13.192, "b": 6.553, "c": 10.789}, "sites": [["K", "4a", 0.1099, 0.1955, 0], ["K", "4a", 0.1271, 0.7757, 0.2575], ["Sn", "4a", 0.1271, 0.4978, 0.5536], ["Sn", "4a", 0.2482, 0.7548, 0.8029], ["P", "4a", 0.0009, 0.6575, 0.8035], ["P", "4a", 0.1762, 0.0012, 0.5508], ["O", "4a", 0.0133, 0.4884, 0.4151], ["O", "4a", 0.0135, 0.5212, 0.6868], ["O", "4a", 0.0923, 0.206, 0.2823], ["O", "4a", 0.0924, 0.7971, 0.8254], ["O", "4a", 0.1059, 0.8164, 0.529], ["O", "4a", 0.1073, 0.1859, 0.5739], ["O", "4a", 0.2282, 0.4847, 0.4168], ["O", "4a", 0.2357, 0.5352, 0.6781], ["O", "4a", 0.245, 0.0276, 0.4364], ["O", "4a", 0.2495, 0.9685, 0.6598]], "relaxed_in": "r²SCAN", "starting_structure": "a calculated one from the Materials Project"}, "values": {"electron_mass_mₑ": 0.48, "electron_masses_by_direction_mₑ": {"along c": 0.44, "along b": 0.48, "along a": 0.53}, "electron_density_of_states_mass_mₑ": 0.47, "effective_density_of_conduction_states_at_300_K_per_cm3": 8.2e+18, "conduction_bottom_at": "Γ", "distance_to_the_next_conduction_band_eV": 0.65, "hole_mass_mₑ": 4.0, "hole_masses_by_direction_mₑ": {"along c": 1.6, "along b": 9.8, "along a": 45}, "hole_density_of_states_mass_mₑ": 5.1, "effective_density_of_valence_states_at_300_K_per_cm3": 2.9e+20, "valence_top_at": "Γ", "distance_to_the_next_valence_band_eV": 0.0}, "ground_state": {"method": "r²SCAN", "program": "dft", "energy_above_hull_meV_per_atom": 0, "magnetic_order": "none"}, "run_times": {"this_property": ["r²SCAN single point with band energies, 6 runs (64 atoms, 12 k-points): from 31 s (bands at 18 k-points) to 8.0 min (bands at 320 k-points) on 16 vCPUs (AMD EPYC), summing to 25 min.", "BoltzTraP2, band interpolation and Boltzmann transport (64 atoms, 11 bands, 367 irreducible k-points): 5 s on 4 vCPUs (AMD EPYC).", "Together these used 6.6 vCPU-hours."]}}